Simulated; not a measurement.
{"formula": "CaIrO3", "space_group": "R-3c", "property": "magnetic moments under pressure", "method": {"name": "r²SCAN, from cells of slightly less and more volume with the shape and atoms relaxed, at 0 K", "program": "dft", "known_error": "In our tests of r²SCAN on three strongly magnetic metals, the net moment's fall with pressure was within 12% of the measured one in two of them, but three times too small in YFe₂, and in 29 crystals whose d ln m/d ln V was 1 or more, another meta-GGA found no magnetic order in half, and typically differed by a factor of two in the rest."}, "notes": ["The values leave out spin–orbit coupling.", "The remaining notes are on the crystal's structure and ground state.", "Without a U, r²SCAN can turn an insulating oxide or halide with moments into a metal.", "The magnetic orders were compared without spin–orbit coupling, which is strong on Ir, and can change which is lowest.", "r²SCAN can give a metal moments that are too large, or that the real one lacks, and can choose the wrong order."], "caution": "Some of these results are doubtful; see the notes after them.", "values": {"log_moment_slope_with_log_volume": 0.05, "hydrostatic_bulk_modulus_GPa": 188}, "measured": ["Measured on CaIrO3 (Cmcm): bulk modulus 180.2 GPa (powder, in situ x-ray diffraction under pressure).", "Measured on CaIrO3 (Cmcm): bulk modulus 181 GPa (single crystal, single-crystal compression to 8 GPa)."], "structure": {"cell": {"a": 5.583, "c": 12.789}, "sites": [["Ca", "6a", 0, 0, 0.25], ["Ir", "6b", 0, 0, 0], ["O", "18e", 0.4029, 0, 0.25]], "relaxed_in": "r²SCAN", "starting_structure": "a calculated one from the Open Quantum Materials Database"}, "ground_state": {"method": "r²SCAN", "program": "dft", "energy_above_hull_meV_per_atom": 81, "magnetic_order": "ferromagnetic"}, "notes_on_the_results": {"notes": ["With 2% less and more volume (steps of 0.02 in ln V), and the shape and atoms relaxed, in the same magnetic order, the pressure changes by +3.90 and −3.60 GPa, which is a bulk modulus of 188 GPa. Each 1% of volume changes a by 0.19% and c by 0.63%.", "The integral of the spin density's size, which is 0.21 μB per atom, changes by −0.11% when squeezed and by +0.11% when stretched, so d ln m/d ln V is 0.05. The net moment doesn't change.", "Its elastic constants didn't settle whether the structure is mechanically stable, and these results are for it with its symmetry kept.", "The remaining notes are on the crystal's structure and ground state.", "The crystal lies 81 meV per atom above another structure of this formula, a measured one (COD 9010357) in space group Cmcm.", "The Ir ions lie on a symmetry axis and, by a rough count from the net moment, may have their d level partly filled, and no run started from a Jahn–Teller distortion that alternates from ion to ion. So r²SCAN could have missed a gap that needs such a distortion, or an order of the orbitals or charges.", "Spin–orbit coupling takes the ground state's density of states at the Fermi level from 0.32 to 0.24 per eV per atom.", "Spin–orbit coupling takes the ground state's largest spin moment from 0.47 to 0.23 μB."]}, "run_times": {"this_property": ["r²SCAN relaxation in a fixed cell, 5 runs (10 atoms, 9×9×9 k-mesh, spin-polarised): from 12 s to 31 s (both of those: 2 steps) on 16 vCPUs (Intel Xeon), summing to 99 s."]}}